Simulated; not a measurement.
{"formula": "BaSr2CrO5", "space_group": "I4/mcm", "property": "band gap", "method": {"name": "HSE06, without phonons or spin–orbit coupling", "program": "dft", "known_error": "In our tests on 44 magnetic insulators of 3d metals, HSE06 missed the measured gap, mostly an edge of absorption, by 0.7 eV on average, and was usually too wide."}, "notes": ["Excitations within a partly filled d shell can absorb light far below this gap.", "Coordinates of k are in the reciprocal axes of the conventional cell.", "The remaining notes are on the crystal's structure and ground state.", "r²SCAN+U can choose the wrong magnetic order, or give one to a crystal that really has none."], "caution": "The crystal's structure or ground state is in some doubt; see the notes after the results.", "values": {"band_gap_eV": 3.21, "gap_type": "indirect", "valence_top_at": "zone-boundary point k = (0.5, 0.5, 0.5)", "conduction_bottom_at": "zone-boundary point k = (0, 0, 1)", "least_direct_gap_eV": 3.35, "least_direct_gap_at": "zone-boundary point k = (0.5, 0.5, 0)", "sizes_of_the_largest_moments_within_atomic_spheres_μB": {"Cr": 1.5}}, "structure": {"cell": {"a": 7.003, "c": 11.361}, "sites": [["Ba", "4a", 0, 0, 0.25], ["Sr", "8h", 0.1812, 0.6812, 0], ["Cr", "4b", 0, 0.5, 0.25], ["O", "4c", 0, 0, 0], ["O", "16l", 0.1371, 0.6371, 0.3493]], "relaxed_in": "r²SCAN+U (U = 1 eV on Cr)", "starting_structure": "a calculated one from the Alexandria database"}, "ground_state": {"method": "r²SCAN+U", "program": "dft", "energy_above_hull_meV_per_atom": 0, "band_gap_eV": 1.84, "magnetic_order": "antiferromagnetic", "kind_of_order_is_decided_in_this_method": false}, "notes_on_the_results": {"notes": ["The remaining notes are on the crystal's structure and ground state.", "The magnetic order is undecided, since the lowest states are too close to rank with confidence.", "The gap depends on the order: in r²SCAN+U and on the same k-points, another state, with a net moment of 2.0 μB per formula unit, has a gap that is 0.34 eV narrower."]}, "run_times": {"this_property": ["HSE06 single point with band energies (18 atoms, 3×3×3 k-mesh, bands at 5 k-points, spin-polarised): 42 s on 16 vCPUs (AMD EPYC)."]}}